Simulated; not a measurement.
{"formula": "Ca2MnIr3Ga4", "space_group": "P-4m2", "property": "plasma frequency and Fermi velocity", "method": {"name": "r²SCAN", "program": "The DFT code and BoltzTraP2 26.3.1", "known_error": "In our tests on 28 metals, its plasma frequencies missed the measured ones by 13% in the median and were mostly too high, most of all in the magnets Fe and FeSn, at 1.7 and 2.6 times the measured."}, "notes": ["BoltzTraP2 interpolated the bands from 693 irreducible k-points. The sums over the Fermi surface are at 300 K, without spin–orbit coupling, averaged over magnetic domains. The plasma frequency is Drude's, unscreened. All electrons are taken to have one mean free path λ, which isn't calculated. Correlations that make electrons heavier are left out.", "These are the figures of the magnetic order that is given, and can change much with that order.", "The remaining notes are on the crystal's structure and ground state.", "r²SCAN can give a metal moments that are too large, or that the real one lacks, and can choose the wrong order."], "caution": "The crystal's structure or ground state is in some doubt; see the notes after the results.", "structure": {"cell": {"a": 4.069, "c": 10.99}, "sites": [["Ca", "2g", 0, 0.5, 0.2585], ["Mn", "1a", 0, 0, 0], ["Ir", "1b", 0.5, 0.5, 0], ["Ir", "2g", 0, 0.5, 0.6343], ["Ga", "1c", 0.5, 0.5, 0.5], ["Ga", "1d", 0, 0, 0.5], ["Ga", "2g", 0, 0.5, 0.8604]], "relaxed_in": "r²SCAN", "starting_structure": "a calculated one from the Alexandria database"}, "values": {"plasma_frequency_eV": 3.03, "rms_fermi_velocity_1e5_m_per_s": 3.75, "resistivity_times_mean_free_path_1e-16_ohm_m2": 21.3, "lowest_plasma_frequency_eV": 2.0, "highest_plasma_frequency_eV": 3.43, "resistivity_times_mean_free_path_along_best_axis_1e-16_ohm_m2": 17.0, "resistivity_times_mean_free_path_along_worst_axis_1e-16_ohm_m2": 43.1}, "ground_state": {"method": "r²SCAN", "program": "dft", "energy_above_hull_meV_per_atom": 59, "magnetic_order": "antiferromagnetic"}, "notes_on_the_results": {"notes": ["The plasma frequency is 3.43 eV in the ab plane and 2.00 along c, with a root mean square of 3.03. On their own k-mesh, these sums have 0.45 states per eV and atom at the Fermi level.", "The resistivity times λ is 17.0 × 10⁻¹⁶ Ω m² in the ab plane and 43.1 along c, with a harmonic mean of 21.3.", "The remaining notes are on the crystal's structure and ground state.", "In its magnetic order, a distortion strains the crystal by up to 0.6%, which is averaged out in the structure that is given."]}, "run_times": {"this_property": ["r²SCAN single point with band energies, 8 runs (20 atoms, 280 k-points, spin-polarised): from 44 s (bands at 51 k-points) to 6.6 min (bands at 346 k-points) on 16 vCPUs, summing to 36 min.", "BoltzTraP2, band interpolation and Boltzmann transport, 4 runs (20 atoms, 24 bands): from 4 s (113 irreducible k-points) to 5 s (693 irreducible k-points) on 4 vCPUs (AMD EPYC), summing to 18 s.", "Together these used 9.7 vCPU-hours."]}}